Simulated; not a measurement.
{"formula": "Y8Co5", "space_group": "P2_1/c", "property": "vacancy", "of": {"defect": "Co vacancy", "site": ["Co", "4e", 0.3435, 0.0265, 0.2188], "charge": 0}, "method": {"name": "r²SCAN supercell, relaxed in a fixed cell", "program": "dft", "known_error": "In 25 pure metals the vacancy's energy was 0.3 eV from the measured one on average and up to 1.1 eV off; no alloy or metallic compound was checked, and of magnetic compounds only two oxides, whose O vacancies were 0.3 and 0.9 eV too high."}, "notes": ["It is in an antiferromagnetic supercell of 104 atoms that repeats every 10.2 Å.", "In the compound the chemical potential of Co is at most its element's, and wherever it is lower, the vacancy costs less by as much.", "An element's sites are numbered in the order in which the structure lists them.", "The remaining notes are on the crystal's structure and ground state.", "r²SCAN puts the magnetic metals Cr, Fe and Co too low in energy beside many of their compounds, so one that has been made can seem unstable, most of all where that element is among its competing phases.", "r²SCAN can give a metal moments that are too large, or that the real one lacks, and can choose the wrong order."], "structure": {"cell": {"a": 7.119, "b": 7.251, "c": 24.562, "beta": 101.61}, "sites": [["Y", "4e", -0.0025, 0.1807, 0.1656], ["Y", "4e", 0.134, 0.0157, 0.5651], ["Y", "4e", 0.1798, 0.6899, 0.197], ["Y", "4e", 0.2246, 0.1573, 0.9431], ["Y", "4e", 0.3269, 0.1807, 0.8002], ["Y", "4e", 0.307, 0.5438, 0.5828], ["Y", "4e", 0.3571, 0.686, 0.9626], ["Y", "4e", 0.478, 0.6754, 0.8249], ["Co", "4e", 0.0173, 0.6432, 0.4834], ["Co", "4e", 0.1273, 0.5216, 0.7734], ["Co", "4e", 0.1724, 0.0517, 0.364], ["Co", "4e", 0.3435, 0.0265, 0.2188], ["Co", "4e", 0.4839, 0.1079, 0.4051]], "relaxed_in": "r²SCAN", "starting_structure": "a measured one from the Crystallography Open Database"}, "values": {"formation_energy_with_its_atom_put_in_its_element_eV": 0.5, "the_same_with_no_atom_moved_eV": 0.69, "element_as": "ferromagnetic fcc Co (space group Fm-3m, lower in r²SCAN than its usual form)", "change_of_net_moment_muB": 0.2}, "ground_state": {"method": "r²SCAN", "program": "dft", "energy_above_hull_meV_per_atom": 42, "magnetic_order": "antiferromagnetic"}, "notes_on_the_results": {"notes": ["Of the sites that DFT relaxed, the cheapest is Co4.", "Relaxing moves the nearest atoms: 1 Co by 0.24 Å outwards; 1 Y by 0.01 Å inwards.", "A learned potential (PET-OMat) gave DFT its first guesses, and found no other low minimum by pushing the atoms around this vacancy. Also relaxed: Co5, at the same energy (its largest move is Y's 0.17 Å); Co1, 0.08 eV higher (its largest move is Y's 0.19 Å); Co2, 0.13 eV higher (its largest move is Co's 0.21 Å); Co3, 0.23 eV higher. Part of that comparison is only on the relaxation's coarser k-points."]}, "run_times": {"this_property": ["The learned potential PET-OMat, relaxations of a supercell with a vacancy (103 atoms, 5 defect positions): 2.7 min on 16 vCPUs (Intel Xeon).", "r²SCAN relaxation in a fixed cell, 6 runs (9 k-points, spin-polarised): from 8.1 min (104 atoms, 4 steps) to 18 min (103 atoms, 7 steps) on 16 vCPUs (AMD EPYC), summing to 77 min.", "r²SCAN single point, 7 runs (spin-polarised): from 65 s (52 atoms, 18 k-points) to 9.8 min (103 atoms, 9 k-points) on 16 vCPUs (AMD EPYC), summing to 50 min.", "r²SCAN single point, 5 runs (72 k-points, spin-polarised): from 17 min (103 atoms) to 43 min (104 atoms) on 32 vCPUs, summing to 3.0 h.", "Together these used 130 vCPU-hours.", "Its runs, timed or not, include those on the perfect crystal, but not any shared ones behind its element's energy."]}}